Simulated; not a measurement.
{"formula": "PdAuGe2", "space_group": "P2_1/m", "property": "optical response and colour of a metal", "method": {"name": "r²SCAN", "program": "dft", "known_error": "In our tests on 21 metals, its reflectance near 633 nm missed the measured one by 4 percentage points in the median, but by 19 to 28 in copper, TiN and AuAl₂, and in an earlier test by 38 in VN."}, "notes": ["The spectrum is that of independent particles, without local fields or spin–orbit coupling. The free electrons' damping isn't calculated, but taken as 0.1 eV. The transitions between bands are smeared by 0.1 eV, and their lifetimes, which would smooth peaks and dips, are left out.", "A reflectance is a flat surface's at normal incidence, and the colour is that of its mirror reflection in daylight. They and ε are means over polarisations. The film is free-standing and has that mean ε, and the sunlight is AM1.5G. The sphere is far smaller than the wavelength, and a value for a range is a mean over photon energy.", "r²SCAN puts the filled d bands of Au too high, so any transitions from them begin too low, in a true metal by some tenths of an eV.", "The lowest plasmon is taken as the first energy at which ε₁ rises through zero with an ε₂ under 2, or under 5 if that zero is sharp. The strongest peak of energy loss can lie far higher. Over 8 eV ε₁ often grazes zero, so the plasmon can be many eV wide, and another zero could have counted. Its energy hasn't been tested against measurement."], "caution": "The crystal's structure or ground state is in some doubt; see the notes after the results.", "values": {"unscreened_plasma_energy_of_free_electrons_eV": 5.47, "least_unscreened_plasma_energy_over_polarisations_eV": 4.83, "polarisation_of_plasmon_and_onset": "in the direction in which the crystal conducts best", "lowest_plasmon_eV": 11.96, "interband_onset_eV": null, "reflectance_percent": {"450 nm": 63, "550 nm": 65, "633 nm": 66, "650 nm": 67}, "permittivity_at_633_nm": {"ε1": -11, "ε2": 25}, "interband_ε2": {"0.5 eV": 86, "0.75 eV": 70, "1 eV": 54, "1.25 eV": 40, "1.5 eV": 31, "2 eV": 24, "3 eV": 13, "5 eV": 6.9}, "plasmonic_quality_−ε1/ε2_at_633_nm": 0.44, "colour_CIELAB": {"L*": 85, "a*": 0, "b*": 3, "C*": 3}, "sunlight_absorbed_by_an_opaque_piece_percent": 31, "daylight_through_a_10_nm_film_percent": 19, "width_of_hyperbolic_range_eV": 0.0, "absorption_of_a_small_sphere_in_water_um2_per_um3": {"400 to 700 nm": 14, "700 to 1350 nm": 3.5}, "mean_interband_ε2_from_800_to_2500_nm": 55}, "structure": {"cell": {"a": 5.707, "b": 3.378, "c": 7.428, "beta": 102.05}, "sites": [["Pd", "2e", -0.0441, 0.25, 0.3308], ["Au", "2e", 0.7853, 0.25, 0.8978], ["Ge", "2e", 0.3202, 0.25, 0.8493], ["Ge", "2e", 0.6755, 0.25, 0.5423]], "relaxed_in": "r²SCAN", "starting_structure": "a calculated one from the Alexandria database"}, "ground_state": {"method": "r²SCAN", "program": "dft", "energy_above_hull_meV_per_atom": 121, "magnetic_order": "none"}, "notes_on_the_results": {"notes": ["The free electrons' plasma energy is 5.47 eV (6.0 along b, 5.5 at 16° from a and 4.8 at 28° from c). The plasmon is given for light polarised in the direction in which the crystal conducts best. With the transitions between bands, the lowest plasmon lies at 11.96 eV, where that polarisation's ε₁ rises through zero and ε₂, with the free electrons' part, is 1.8.", "For light polarised in the direction in which the crystal conducts best, the ε₂ of the transitions between bands is already over 1 at 0.3 eV, the lowest energy that is looked at, so no onset is given. A clear window, in which it stays under 1 just above the plasmon, is looked for only where the plasmon lies under 5 eV.", "At 633 nm, by axis, ε is −18 + 25i along b, −9.6 + 22i at 4° from c and −5.2 + 28i nearly perpendicular to the bc plane. Depending on the polarisation, the reflectance runs from 62 to 73%, a contrast of 10 points by the unrounded values.", "The absorption of a small sphere of it in water has no strong, clear peak between 0.5 and 5 eV, but rises to 79 μm² per μm³ by 5 eV. The sphere's plasmon needs ε₁ near −3.5 and a small ε₂.", "The remaining notes are on the crystal's structure and ground state.", "The crystal's relaxation moved far from the starting structure.", "Another structure of this formula, one built by analogy with a form of PdAuSn₂, in space group P-3m1, lies 28 meV per atom below the crystal."]}, "run_times": {"this_property": ["r²SCAN single point with independent-particle optics (8 atoms, 432 k-points, 119 bands, k·p interpolation between the k-points): 3.8 min on 4 vCPUs (Intel Xeon)."]}}